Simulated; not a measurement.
{"formula": "NbSe3", "space_group": "P2_1/m", "property": "Bader charges", "method": {"name": "r²SCAN+rVV10, with Bader's analysis of the density", "program": "our DFT code", "known_error": "In our tests on over 100 crystals, our DFT code's and VASP's mean charges of an element differed by 0.01 e in the median, and by about 0.3 e at most, in perchlorates, where our DFT code's match a calculation with all the electrons."}, "notes": ["Sites are numbered by element in the order of the structure's list, and are given only where an element's atoms differ by 0.05 e or more.", "A Bader charge is not an oxidation state: in a salt it's usually smaller, and in an alloy it also counts how the atoms share the space.", "Our own script averages the atoms' charges, and gives any maximum of the density on a bond between two like atoms of a non-metal or metalloid to those atoms.", "Electrons between the atoms, as in an electride, count as an atom's unless the density has a maximum there."], "structure": {"cell": {"a": 10.09, "b": 3.494, "c": 15.584, "beta": 108.19}, "sites": [["Nb", "2e", 0.0354, 0.25, 0.3826], ["Nb", "2e", 0.334, 0.25, 0.0391], ["Nb", "2e", 0.3882, 0.25, 0.7066], ["Se", "2e", 0.1234, 0.25, 0.5672], ["Se", "2e", 0.4063, 0.25, 0.2242], ["Se", "2e", 0.4617, 0.25, 0.906], ["Se", "2e", 0.5809, 0.25, 0.4124], ["Se", "2e", 0.7549, 0.25, 0.5857], ["Se", "2e", 0.7787, 0.25, 0.2517], ["Se", "2e", 0.828, 0.25, 0.0752], ["Se", "2e", 0.8391, 0.25, 0.9251], ["Se", "2e", 0.934, 0.25, 0.7368]], "relaxed_in": "r²SCAN+rVV10", "starting_structure": "a measured one from the Crystallography Open Database"}, "values": {"mean_charges_e": {"Nb": 1.66, "Se": -0.55}, "charges_of_unlike_sites_e": {"Nb1": 1.66, "Nb2": 1.63, "Nb3": 1.7, "Se1": -0.76, "Se2": -0.67, "Se3": -0.78, "Se4": -0.57, "Se5": -0.29, "Se6": -0.7, "Se7": -0.32, "Se8": -0.39, "Se9": -0.49}, "mean_basin_volumes_Å3": {"Nb": 12.9, "Se": 24.7}}, "ground_state": {"method": "r²SCAN+rVV10", "program": "our DFT code", "energy_above_hull_meV_per_atom": 0, "magnetic_order": "none"}, "run_times": {"this_property": ["Our DFT code, r²SCAN+rVV10 single point with Bader charges (24 atoms, 168 k-points): 43 s on 16 vCPUs (AMD EPYC)."]}}